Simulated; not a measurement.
{"formula": "Ba4SiBr4", "space_group": "C2/m", "property": "spin–orbit splittings at the band edges", "method": {"name": "r²SCAN with spin–orbit coupling", "program": "dft", "known_error": "In our tests on 11 semiconductors with no atom heavier than tellurium, r²SCAN's split-off energies were typically 5% under the measured ones (in Carrier and Wei, arXiv:cond-mat/0403409), while its gaps are usually too narrow, and its spin splittings have had only one test against measurement (Sakano et al., arXiv:1205.3005)."}, "notes": ["The bands, and so the gap, were made self-consistent with spin–orbit coupling, with no atom moved.", "The crystal has an inversion, which with time reversal keeps every level twofold, so no band's spins are split.", "Coordinates of k are in the reciprocal axes of the conventional cell."], "caution": "The crystal's structure or ground state is in some doubt; see the notes after the results.", "values": {"r²SCAN_gap_without_the_coupling_eV": 0.72, "r²SCAN_gap_with_the_coupling_eV": 0.72, "valence_top_at": "near k = (0.17, 0, −0.08)", "conduction_bottom_at": "zone-boundary point k = (1, 0, 0)", "valence_spin_splitting_meV": 0, "valence_spin_splitting_coefficient_α_eV_Å": 0, "conduction_spin_splitting_meV": 0, "conduction_spin_splitting_coefficient_α_eV_Å": 0}, "structure": {"cell": {"a": 16.395, "b": 4.943, "c": 8.914, "beta": 108.83}, "sites": [["Ba", "4i", 0.1664, 0, 0.296], ["Ba", "4i", 0.4172, 0, 0.1543], ["Si", "2a", 0, 0, 0], ["Br", "4i", 0.2362, 0, 0.8222], ["Br", "4i", 0.3891, 0, 0.5213]], "relaxed_in": "r²SCAN+rVV10", "starting_structure": "a calculated one from the Alexandria database"}, "ground_state": {"method": "r²SCAN+rVV10", "program": "dft", "energy_above_hull_meV_per_atom": 11, "magnetic_order": "none"}, "notes_on_the_results": {"notes": ["Without the coupling, neither edge is a threefold level that lies clear of the other bands, so no split-off energy is given.", "The remaining notes are on the crystal's structure and ground state.", "The crystal's relaxation moved far from the starting structure.", "At its size, the gap in r²SCAN+rVV10 is typically 20 to 40% too narrow, by our tests, and can be under half the real one."]}, "run_times": {"this_property": ["r²SCAN single point, 2 runs (9 atoms): 8 s (36 k-points) and 12 s (120 k-points) on 4 vCPUs (Intel Xeon).", "r²SCAN single point with band energies (9 atoms, 80 k-points, bands at 137 k-points): 19 s on 16 vCPUs (Intel Xeon).", "r²SCAN single point with band energies (9 atoms, 80 k-points, bands at 15 k-points): 18 s on 4 vCPUs (Intel Xeon).", "r²SCAN+SOC single point with band energies (9 atoms, 60 k-points, with a search for the band edges over many further k-points): 23 s on 16 vCPUs (Intel Xeon).", "Together these used 14 vCPU-minutes."]}}